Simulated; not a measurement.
{"material": "amorphous SiO₂/largely crystalline HfO₂ with an oxide layer of 50% Ba and 50% In", "family": "dipole layers between amorphous silica and largely crystalline hafnia", "design": {"dopant": "In", "codopant": "Ba", "share": 50}, "added_cations_1e14_per_cm2": {"Ba": 3.63, "In": 3.63}, "method": "Learned potentials made this structure. NEP89 quenched the two films, and PET-MAD relaxed them, and then, with every mass set to 25 u, melted the middle of the stack at 5000 K, held it at 3200 K for 4.5 ps, cooled it to 1400 K in 9 ps and then to 100 K, and relaxed it. r²SCAN at 500 eV (PAW, Γ point, dipole correction) then relaxed it for up to 12 steps, towards 0.12 eV/Å. Atoms tagged 0 stayed where the potentials put them, and those tagged 2 moved as one body. The undoped stacks' and crystalline oxides' values were calculated beforehand in the DFT code, with the same PAW files. A threshold shift is the vacuum step of a blank, which is the same stack with a layer of HfO₂, less this stack's.", "check_against_measurements": "This method missed its check: for six elements, differences between mean shifts were 0.32 V off, where 0.25 was allowed and predicting no change gives 0.44. That supports a large change's direction, and not its size. The other quantities are unchecked. No measured shift was compared for Ba. No measured shift was compared for In.", "limits": "There is no silicon channel, gate metal or fixed charge, and the layer was put at the interface by hand. The potentials have no explicit long-range electrostatics. PET-MAD's energies favour large dipoles more than r²SCAN's do, so it probably exaggerates differences between layers. The slab's free faces can set its gap. The melt's height is fixed by an assumed volume for each oxide, which the added thickness mostly repeats.", "note": "This is one small glass. Its step scatters from glass to glass by 0.6 to 1.2 V, depending on the layer, so only the mean of many is a prediction. A state's shares are as the DFT code divides it among the atoms, and another division would give other shares.", "zero_of_the_shifts": "The blank only adds HfO₂ to HfO₂, which should shift nothing, yet its vacuum step lies 0.26 ± 0.05 V from that of the stack with no layer, for an unknown cause. So the zero of these shifts is unsure by about that much, and those from the blank were mostly more negative than the measured ones.", "threshold_shift_of_all_cells_V": {"mean": -0.942, "standard_error": 0.076, "cells": 127, "mean_from_the_stack_with_no_layer": -0.672}, "r2SCAN": {"vacuum_step_hafnia_less_silica_eV": -0.438, "slab_gap_eV": 3.103, "highest_filled_state_shares": {"O": 0.92, "Si": 0.01, "Hf": 0.01, "In": 0.02, "Ba": 0.04}, "lowest_empty_state_shares": {"O": 0.55, "Si": 0.03, "Hf": 0.03, "In": 0.36, "Ba": 0.04}, "threshold_shift_V": -0.33, "largest_force_left_eV_per_angstrom": 0.507, "dopants": {"Ba": {"effective_coordination_number": 5.74, "oxygen_bond_angstrom": 2.71, "share_of_its_oxygens_on_Si": 0.6, "share_of_its_oxygens_on_Hf": 0.35}, "In": {"effective_coordination_number": 4.58, "oxygen_bond_angstrom": 2.117, "share_of_its_oxygens_on_Si": 0.27, "share_of_its_oxygens_on_Hf": 0.67}}, "Si_O_Si_bridges": 44, "oxygens_on_one_Si": 8, "O_O_bonds": 0}, "structure_from_the_learned_potentials": {"cell_angstrom": [10.5, 10.5, 29.0], "elements": "O Si Si O O Si Si O O Si O O O O O O Si Si O O O O O Si O O O O O Si O O Si Si Si O O O O O Si O Si O O Si O Si O O O O O O Si Si Si O Si O Si O O O O O Si Si Si O O O O O Hf O O O O O Hf O Hf O Hf O O O O Hf O O O O O Hf O Hf Hf O Hf O O Hf Hf O O O O Hf O O Hf O O Hf Hf O Hf Hf O Hf Hf O O O Hf O O O O Hf O Hf O O Hf Hf O O O O O O O O In O O In O O O Ba In In O Ba O Ba O Ba", "tags": "100010010110110111110011000011111010011100101100100110011100101100100111222212212121221211222221122221211212112212211212111111212112211222111111111111111111111111", "positions_angstrom": [[10.478, 2.313, 10.0], [0.858, 0.258, 6.557], [0.683, 7.931, 6.209], [0.767, 7.976, 7.839], [6.098, 3.892, 11.588], [5.648, 7.048, 6.464], [1.409, 3.101, 6.622], [4.419, 6.027, 13.128], [6.904, 7.275, 5.411], [3.063, 0.95, 11.667], [9.459, 9.988, 12.374], [8.52, 2.298, 8.084], [4.071, 0.224, 10.675], [6.454, 0.126, 11.846], [2.857, 6.079, 7.929], [1.978, 10.338, 12.166], [4.262, 5.206, 14.557], [5.656, 3.452, 10.052], [8.158, 8.229, 11.031], [2.001, 8.779, 10.06], [10.346, 3.455, 6.364], [1.143, 9.414, 5.675], [3.739, 1.452, 13.063], [8.957, 9.682, 10.894], [4.306, 6.373, 5.808], [8.108, 4.556, 6.863], [7.948, 8.412, 7.496], [8.141, 2.042, 5.611], [8.452, 0.599, 10.144], [8.87, 2.092, 9.696], [8.08, 5.662, 11.84], [1.73, 4.574, 10.012], [4.434, 6.884, 11.743], [8.178, 8.204, 5.875], [5.702, 0.332, 10.485], [1.36, 10.481, 8.08], [1.685, 6.778, 5.681], [2.309, 2.183, 10.908], [6.153, 9.66, 9.412], [1.194, 7.85, 12.563], [8.206, 0.493, 6.165], [6.148, 6.028, 7.612], [7.688, 4.045, 12.061], [6.993, 0.261, 7.26], [1.952, 2.537, 14.721], [2.172, 8.724, 11.691], [1.627, 2.932, 8.209], [8.802, 3.104, 6.688], [10.04, 9.314, 9.741], [5.395, 8.51, 7.193], [6.852, 3.969, 9.114], [8.435, 3.076, 10.947], [3.486, 6.353, 10.549], [9.749, 0.4, 6.679], [2.838, 5.842, 6.335], [1.436, 2.991, 9.788], [7.516, 6.775, 10.749], [5.925, 6.918, 11.072], [6.639, 9.308, 7.928], [1.596, 1.596, 5.989], [3.548, 2.256, 14.509], [2.412, 4.269, 6.049], [3.763, 8.341, 12.063], [5.753, 1.858, 9.859], [9.667, 7.594, 5.686], [8.064, 9.692, 5.17], [3.094, 5.299, 9.413], [0.899, 9.18, 8.93], [7.376, 5.182, 8.18], [8.021, 6.207, 9.293], [8.3, 3.652, 13.496], [4.27, 4.128, 9.491], [4.632, 6.695, 22.019], [4.302, 8.445, 23.83], [3.153, 10.195, 23.404], [7.111, 4.945, 23.783], [8.51, 4.905, 19.838], [9.555, 8.448, 23.827], [7.154, 10.199, 21.824], [10.181, 4.595, 16.172], [0.49, 1.445, 22.297], [0.816, 10.199, 18.26], [5.746, 4.944, 22.305], [6.015, 10.302, 18.189], [3.156, 3.195, 23.401], [1.859, 4.951, 23.78], [0.817, 6.634, 18.184], [7.159, 6.689, 21.822], [5.529, 5.544, 15.529], [7.393, 10.195, 19.681], [4.63, 3.195, 22.011], [4.628, 10.198, 22.019], [9.881, 6.699, 22.014], [1.857, 1.445, 23.77], [9.554, 4.951, 23.83], [4.752, 1.45, 18.339], [3.265, 8.494, 19.933], [8.41, 6.696, 23.407], [5.744, 1.448, 22.308], [9.552, 1.441, 23.825], [8.408, 3.196, 23.412], [5.897, 3.2, 18.18], [1.904, 3.199, 21.817], [2.136, 3.264, 19.698], [4.701, 4.999, 18.49], [7.16, 3.196, 21.825], [3.346, 3.5, 17.842], [9.88, 3.199, 22.022], [0.791, 1.492, 20.142], [10.05, 1.423, 18.423], [9.874, 10.196, 22.009], [7.113, 8.445, 23.776], [2.157, 6.717, 19.709], [1.904, 10.192, 21.816], [1.908, 6.695, 21.817], [7.348, 3.171, 19.641], [7.444, 6.72, 19.675], [4.299, 1.45, 23.829], [4.69, 8.518, 18.422], [3.156, 6.694, 23.405], [3.321, 4.928, 19.991], [9.952, 4.99, 18.368], [2.163, 10.232, 19.728], [8.549, 8.448, 19.849], [0.736, 4.934, 20.117], [8.764, 10.18, 18.069], [0.495, 4.95, 22.302], [5.972, 1.466, 20.112], [1.861, 8.447, 23.774], [3.595, 6.701, 18.215], [6.019, 8.448, 20.107], [8.408, 10.195, 23.406], [7.11, 1.45, 23.784], [10.057, 8.361, 18.348], [8.678, 3.169, 17.951], [4.301, 4.941, 23.824], [0.494, 8.449, 22.299], [5.742, 8.447, 22.305], [4.682, 8.578, 16.365], [8.522, 1.461, 19.854], [5.99, 4.98, 20.107], [6.114, 6.73, 18.102], [0.787, 3.221, 18.166], [7.959, 1.265, 15.004], [0.76, 8.41, 20.119], [10.3, 8.651, 16.264], [1.749, 3.967, 16.259], [3.487, 10.233, 18.114], [2.843, 5.449, 15.304], [6.302, 7.337, 16.037], [7.632, 8.557, 15.121], [3.322, 1.573, 19.768], [4.403, 3.604, 14.271], [9.67, 7.323, 13.744], [8.876, 10.149, 15.942], [8.851, 2.985, 15.747], [4.122, 1.328, 15.711], [2.247, 9.722, 15.887], [10.227, 1.376, 16.362], [10.233, 1.731, 12.899], [8.794, 6.686, 18.048], [5.93, 10.437, 14.178]]}, "structure_after_r2SCAN": {"cell_angstrom": [10.5, 10.5, 29.0], "elements": "O Si Si O O Si Si O O Si O O O O O O Si Si O O O O O Si O O O O O Si O O Si Si Si O O O O O Si O Si O O Si O Si O O O O O O Si Si Si O Si O Si O O O O O Si Si Si O O O O O Hf O O O O O Hf O Hf O Hf O O O O Hf O O O O O Hf O Hf Hf O Hf O O Hf Hf O O O O Hf O O Hf O O Hf Hf O Hf Hf O Hf Hf O O O Hf O O O O Hf O Hf O O Hf Hf O O O O O O O O In O O In O O O Ba In In O Ba O Ba O Ba", "tags": "100010010110110111110011000011111010011100101100100110011100101100100111222212212121221211222221122221211212112212211212111111212112211222111111111111111111111111", "positions_angstrom": [[10.413, 2.462, 9.988], [0.858, 0.258, 6.557], [0.683, 7.931, 6.209], [0.767, 7.976, 7.839], [5.941, 3.914, 11.466], [5.648, 7.048, 6.464], [1.409, 3.101, 6.622], [4.606, 6.205, 13.004], [6.904, 7.275, 5.411], [3.036, 0.94, 11.462], [9.41, 10.037, 12.444], [8.52, 2.298, 8.084], [3.995, 0.233, 10.415], [6.396, 0.225, 11.706], [2.857, 6.079, 7.929], [1.968, 10.347, 12.023], [3.974, 5.255, 14.183], [5.575, 3.445, 9.936], [8.172, 8.28, 10.947], [2.033, 8.697, 9.988], [10.346, 3.455, 6.364], [1.143, 9.414, 5.675], [3.846, 1.414, 12.777], [8.967, 9.722, 10.942], [4.306, 6.373, 5.808], [8.108, 4.556, 6.863], [7.948, 8.412, 7.496], [8.141, 2.042, 5.611], [8.496, 0.622, 10.144], [8.828, 2.125, 9.697], [7.969, 5.688, 11.702], [1.689, 4.633, 9.99], [4.494, 6.99, 11.586], [8.178, 8.204, 5.875], [5.637, 0.362, 10.359], [1.36, 10.481, 8.08], [1.685, 6.778, 5.681], [2.252, 2.215, 10.838], [6.146, 9.644, 9.389], [1.285, 7.899, 12.586], [8.206, 0.493, 6.165], [6.148, 6.028, 7.612], [7.509, 4.105, 11.923], [6.993, 0.261, 7.26], [1.939, 2.429, 14.24], [2.188, 8.722, 11.606], [1.627, 2.932, 8.209], [8.802, 3.104, 6.688], [10.12, 9.374, 9.84], [5.395, 8.51, 7.193], [6.852, 3.969, 9.114], [8.331, 3.075, 10.944], [3.483, 6.334, 10.532], [9.749, 0.4, 6.679], [2.838, 5.842, 6.335], [1.386, 3.057, 9.76], [7.528, 6.849, 10.635], [5.926, 7.025, 10.828], [6.639, 9.308, 7.928], [1.596, 1.596, 5.989], [3.553, 2.315, 14.12], [2.412, 4.269, 6.049], [3.812, 8.432, 11.925], [5.692, 1.868, 9.692], [9.667, 7.594, 5.686], [8.064, 9.692, 5.17], [3.069, 5.313, 9.384], [0.899, 9.18, 8.93], [7.376, 5.182, 8.18], [8.082, 6.227, 9.216], [8.018, 3.851, 13.406], [4.205, 4.119, 9.36], [4.41, 6.794, 21.198], [4.08, 8.544, 23.009], [2.932, 10.294, 22.584], [6.889, 5.044, 22.963], [8.301, 4.999, 19.076], [9.333, 8.547, 23.007], [6.932, 10.298, 21.004], [9.945, 4.658, 15.463], [0.268, 1.544, 21.477], [0.611, 10.28, 17.429], [5.524, 5.044, 21.485], [5.81, 10.366, 17.339], [2.934, 3.294, 22.581], [1.637, 5.05, 22.96], [0.6, 6.727, 17.372], [6.938, 6.788, 21.002], [4.984, 5.458, 15.456], [7.175, 10.29, 18.853], [4.408, 3.294, 21.19], [4.406, 10.297, 21.199], [9.659, 6.798, 21.194], [1.635, 1.544, 22.95], [9.332, 5.05, 23.01], [4.541, 1.502, 17.458], [3.051, 8.578, 19.168], [8.188, 6.795, 22.587], [5.523, 1.547, 21.488], [9.33, 1.54, 23.005], [8.186, 3.296, 22.592], [5.672, 3.274, 17.384], [1.682, 3.298, 20.997], [1.938, 3.351, 18.906], [4.496, 5.09, 17.642], [6.938, 3.295, 21.005], [3.076, 3.644, 17.021], [9.658, 3.298, 21.201], [0.572, 1.544, 19.335], [9.844, 1.448, 17.625], [9.652, 10.295, 21.188], [6.891, 8.544, 22.955], [1.949, 6.794, 18.902], [1.682, 10.292, 20.996], [1.687, 6.794, 20.997], [7.092, 3.254, 18.868], [7.252, 6.797, 18.913], [4.077, 1.549, 23.009], [4.484, 8.583, 17.67], [2.934, 6.794, 22.585], [3.1, 5.014, 19.175], [9.734, 5.087, 17.617], [1.961, 10.32, 18.908], [8.336, 8.545, 19.061], [0.525, 5.034, 19.307], [8.558, 10.23, 17.203], [0.273, 5.049, 21.482], [5.78, 1.534, 19.3], [1.639, 8.546, 22.954], [3.364, 6.81, 17.427], [5.805, 8.574, 19.321], [8.186, 10.294, 22.586], [6.888, 1.549, 22.964], [9.829, 8.462, 17.594], [8.432, 3.286, 17.235], [4.079, 5.04, 23.004], [0.272, 8.548, 21.479], [5.52, 8.546, 21.485], [4.521, 8.488, 15.586], [8.32, 1.523, 19.025], [5.783, 5.058, 19.296], [5.909, 6.848, 17.406], [0.529, 3.258, 17.425], [7.547, 1.19, 14.493], [0.542, 8.514, 19.304], [10.156, 8.675, 15.509], [1.448, 3.964, 15.597], [3.273, 10.248, 17.294], [2.413, 5.486, 14.511], [6.144, 7.203, 15.345], [7.539, 8.284, 14.416], [3.099, 1.657, 18.894], [4.231, 3.717, 13.754], [9.772, 6.808, 13.736], [8.742, 10.088, 14.991], [8.373, 2.959, 15.204], [4.204, 1.536, 15.369], [2.045, 9.482, 15.072], [9.986, 1.514, 15.508], [10.256, 1.836, 12.785], [8.574, 6.767, 17.244], [5.636, 10.207, 13.929]]}, "run_times": ["melt and quench of 2 cells with the learned potential PET-MAD, 64 runs (162 atoms): 2,210 to 11,181 s each on 4 vCPUs (AMD EPYC, Intel Xeon).", "r²SCAN relaxation, 127 runs (162 atoms): 112 to 1,257 s each on 16 vCPUs (AMD EPYC, Intel Xeon).", "HSE06 single point, 4 runs (162 atoms): 539 to 985 s each on 16 vCPUs (AMD EPYC, Intel Xeon)."]}